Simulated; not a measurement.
{"series": "Rh(C2H4)2(Cp)* → Rh(cyclo[CCHCHCHCH])(C2H4)2* + H* (Cp is cyclopentadienyl, C5H5) on Rh(111)", "what_changes": "the layer that covers the face", "about": "These values are gathered from the members' own records, and the series may have further members that aren't given here. A pair of members is compared in the methods that have both. The methods disagree on it if two put it in opposite orders, each by more than any stated margin, and it's otherwise too close to tell if one is within that margin. Signs are counted likewise. A percentage is null where the mean size is within the margin. Agreement between methods doesn't show that they're right.", "quantities": [{"quantity": "the top above the free molecule, in eV", "methods_and_checks": ["Plane-wave PAW DFT. rev-vdW-DF2 made the structures and vibrations, from starts that learned potentials proposed, and r²SCAN+rVV10, optB88-vdW and RPBE are single points on those structures. optB88-vdW is close kin to rev-vdW-DF2, so their agreement shows little. RPBE has no dispersion, so it binds large fragments too weakly, to the slab and to each other. A star marks what is adsorbed. Energies are electronic, with no zero-point energy unless they say so. PET-MAD ran with D3 dispersion. A covered cell keeps its whole layer, and no barrier to getting through that is counted. Against 15 barriers of small molecules on Ru, Rh, Ir and NiAl, derived from measurements (three are those of functionals that match molecular beams, one of them RPBE), the mean absolute error was 0.41 eV (46% of the mean size) in rev-vdW-DF2, 0.50 (55%) in r²SCAN+rVV10, 0.35 (39%) in optB88-vdW and 0.16 (18%) in RPBE. On average rev-vdW-DF2 put the 7 from the gas 0.56 eV (77%) too low, the 5 splittings on the surface 0.29 eV (31%) too low and the 3 recombinations 0.28 eV (22%) too high. In rev-vdW-DF2, 29 differences between them of over 0.2 eV (0.87 on average) were 58% off, and 86% had the right sign. So rev-vdW-DF2 missed our pass mark (0.2 eV and 25%, with differences under 50% off and 85% right in sign). RPBE met it. Trends between faces are barely tested. No measured case had a halogen, a precursor or a large ligand, or was on Mo or a silicide. That check is of clean faces. Among spectators only two values were checked, water's binding among O on Ru and CO's barrier to burning among O on Rh (with 0.44 of a layer, against the measured 0.5), and the mean absolute error was 0.18 eV (20% of the mean size) in rev-vdW-DF2, 0.33 (37%) in r²SCAN+rVV10, 0.18 (21%) in optB88-vdW and 0.27 (30%) in RPBE. These are too few for a pass."], "members": [{"member": "none", "rev-vdW-DF2": -0.82, "r²SCAN+rVV10": -1.17, "optB88-vdW": -0.78, "RPBE": 0.84}, {"member": "(Cp)*, 2 in the cell, or 1.3 a nm² (Cp is cyclopentadienyl, C5H5)", "note": "Its own record lists doubts.", "rev-vdW-DF2": -0.6, "r²SCAN+rVV10": -0.93, "optB88-vdW": -0.61, "RPBE": 1.15}, {"member": "(Cp)*, 3 in the cell, or 1.9 a nm² (Cp is cyclopentadienyl, C5H5)", "note": "Its own record lists doubts.", "rev-vdW-DF2": -0.57, "r²SCAN+rVV10": -0.91, "optB88-vdW": -0.6, "RPBE": 1.38}, {"member": "NH*, 6 in the cell, or 3.8 a nm²", "note": "Its own record lists doubts.", "rev-vdW-DF2": -0.32, "r²SCAN+rVV10": -0.63, "optB88-vdW": -0.32, "RPBE": 1.31}, {"member": "H*, 8 in the cell, or 5.1 a nm²", "note": "Its own record lists doubts.", "rev-vdW-DF2": -0.77, "r²SCAN+rVV10": -1.12, "optB88-vdW": -0.74, "RPBE": 0.86}, {"member": "O*, 8 in the cell, or 5.1 a nm²", "note": "Its own record lists doubts.", "rev-vdW-DF2": -0.87, "r²SCAN+rVV10": -1.14, "optB88-vdW": -0.96, "RPBE": 0.82}, {"member": "NH*, 9 in the cell, or 5.7 a nm²", "note": "Its own record lists doubts.", "rev-vdW-DF2": -0.03, "r²SCAN+rVV10": -0.35, "optB88-vdW": -0.05, "RPBE": 1.65}, {"member": "CO*, 12 in the cell, or 7.6 a nm²", "note": "Its own record lists doubts.", "rev-vdW-DF2": -1.26, "r²SCAN+rVV10": -1.64, "optB88-vdW": -1.26, "RPBE": 1.23}, {"member": "O*, 16 in the cell, or 10.2 a nm²", "note": "Its own record lists doubts.", "rev-vdW-DF2": -0.59, "r²SCAN+rVV10": -0.97, "optB88-vdW": -0.7, "RPBE": 1.37}, {"member": "H*, 20 in the cell, or 12.7 a nm²", "note": "Its own record lists doubts.", "rev-vdW-DF2": -0.65, "r²SCAN+rVV10": -0.95, "optB88-vdW": -0.71, "RPBE": 0.96}], "agreement": {"margin": 0.05, "all methods but RPBE": {"on_each_member's_sign": {"agree": 9, "disagree": 0, "too_close_to_tell": 1}, "on_each_pair's_order": {"agree": 34, "disagree": 0, "too_close_to_tell": 11}}, "all methods": {"on_each_member's_sign": {"agree": 0, "disagree": 10}, "on_each_pair's_order": {"agree": 27, "disagree": 8, "too_close_to_tell": 10}}, "r²SCAN+rVV10 against rev-vdW-DF2": {"on_each_member's_sign": {"agree": 9, "disagree": 0, "too_close_to_tell": 1}, "on_each_pair's_order": {"agree": 36, "disagree": 0, "too_close_to_tell": 9}, "mean_difference": -0.333, "mean_absolute_difference_as_percent_of_the_mean_size": 51.4, "mean_absolute_difference_in_changes_between_members_as_percent_of_their_mean_size": 11.0}, "optB88-vdW against rev-vdW-DF2": {"on_each_member's_sign": {"agree": 9, "disagree": 0, "too_close_to_tell": 1}, "on_each_pair's_order": {"agree": 36, "disagree": 0, "too_close_to_tell": 9}, "mean_difference": -0.025, "mean_absolute_difference_as_percent_of_the_mean_size": 6.0, "mean_absolute_difference_in_changes_between_members_as_percent_of_their_mean_size": 15.5}, "RPBE against rev-vdW-DF2": {"on_each_member's_sign": {"agree": 0, "disagree": 9, "too_close_to_tell": 1}, "on_each_pair's_order": {"agree": 31, "disagree": 7, "too_close_to_tell": 7}, "mean_difference": 1.81, "mean_absolute_difference_as_percent_of_the_mean_size": 278.5, "mean_absolute_difference_in_changes_between_members_as_percent_of_their_mean_size": 72.3}}}]}